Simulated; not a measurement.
{"formula": "YbFe6Ga6", "space_group": "Immm", "property": "Bader charges", "method": {"name": "r²SCAN, with Bader's analysis of the density", "program": "our DFT code", "known_error": "In our tests on over 100 crystals, our DFT code's and VASP's mean charges of an element differed by 0.01 e in the median, and by about 0.3 e at most, in perchlorates, where our DFT code's match a calculation with all the electrons."}, "notes": ["Sites are numbered by element in the order of the structure's list, and are given only where an element's atoms differ by 0.05 e or more.", "A Bader charge is not an oxidation state: in a salt it's usually smaller, and in an alloy it also counts how the atoms share the space.", "Our own script averages the atoms' charges, and gives any maximum of the density on a bond between two like atoms of a non-metal or metalloid to those atoms.", "Electrons between the atoms, as in an electride, count as an atom's unless the density has a maximum there.", "The values leave out spin–orbit coupling.", "The remaining notes are on the crystal's structure and ground state.", "r²SCAN binds trivalent Yb too weakly, by about 0.6 eV for each Yb atom beyond its usual error, and divalent YbCl₂ by 0.4, in our tests against measurement. It also puts Yb's filled 4f levels too high, which narrows the gap of a compound of divalent Yb or closes it. r²SCAN puts the magnetic metals Cr, Fe and Co too low in energy beside many of their compounds, so one that has been made can seem unstable, most of all where that element is among its competing phases.", "r²SCAN can give a metal moments that are too large, or that the real one lacks, and can choose the wrong order."], "caution": "The crystal's structure or ground state is in some doubt; see the notes after the results.", "values": {"mean_charges_e": {"Yb": 1.36, "Fe": -0.1, "Ga": -0.13}, "charges_of_unlike_sites_e": {"Ga1": -0.12, "Ga2": -0.06, "Ga3": -0.21}, "mean_basin_volumes_Å3": {"Yb": 14.4, "Fe": 12.7, "Ga": 15.4}}, "structure": {"cell": {"a": 4.995, "b": 8.524, "c": 8.593}, "sites": [["Yb", "2a", 0, 0, 0], ["Fe", "4h", 0, 0.2559, 0.5], ["Fe", "8k", 0.25, 0.25, 0.25], ["Ga", "4g", 0, 0.3299, 0], ["Ga", "4i", 0, 0, 0.3436], ["Ga", "4j", 0.5, 0, 0.1831]], "relaxed_in": "r²SCAN", "starting_structure": "a calculated one from the Materials Project"}, "ground_state": {"method": "r²SCAN", "program": "our DFT code", "energy_above_hull_meV_per_atom": 3, "magnetic_order": "ferromagnetic"}, "notes_on_the_results": {"notes": ["The remaining notes are on the crystal's structure and ground state.", "Spin–orbit coupling takes the ground state's density of states at the Fermi level from 0.50 to 0.83 per eV per atom. So large a change may come from a sharp peak, and is then unreliable."]}, "run_times": {"this_property": ["Our DFT code, r²SCAN single point with Bader charges (13 atoms, 576 k-points, spin-polarised): 2.5 min on 16 vCPUs (AMD EPYC)."]}}